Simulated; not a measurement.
{"formula": "Ca3Pd2Ge4", "space_group": "C2/m", "property": "orbital make-up of the electronic states", "method": {"name": "r²SCAN, with Löwdin's projections of the states", "program": "our DFT code", "known_error": "In our tests on 61 crystals, our DFT code and VASP agreed within 0.05 eV on a centre and 1 point on a share nine times in ten, but another choice of orbitals often changes a share by 10 to 60% of itself, and typically moves a centre by 0.1 eV, or by 0.3 for an early metal's d and 0.7 for a metal's p."}, "notes": ["Our DFT code projects the states on free atoms' orbitals, made orthogonal by Löwdin's method, and our own script averages over energy, so counts and shares are approximate.", "A shell's centre is the mean energy of the middle 80% of its filled states, over all its element's atoms, and its marks are the means around their 10% and 90% points. Its count includes its share of the bonds, so a formally empty shell has one too.", "Energies are from the Fermi level, and states are counted down to −12 eV, or −17 for Ge 4s and Ge 4p. A shell may have gaps between its marks, so its centre is a mean and needn't be a level. Weight in a distant band can pull a mark far out, and the centre too.", "Densities of states are of both spins, and are converged to about 5%, except beside narrow peaks and in dips. Those at the Fermi level are averaged over about 0.1 eV, so beside a steep edge they take in its tail.", "The rest of the states lies in shells that aren't named, such as most elements' outer s, or in no orbital, as between the atoms. Most metals' empty p shells aren't projected on, so their neighbours' counts and shares take in part of that weight.", "The empty d shell of Ca is projected on for the shares, and not for the counts.", "The d shell of Ca is wide enough to take in part of the neighbours' states, so its weight at the Fermi level can be too high."], "values": {"filled_shells": {"Pd 4d": {"electrons_per_atom": 9.4, "centre_eV": -3.44, "lower_mark_eV": -4.6, "upper_mark_eV": -1.9}, "Ge 4s": {"electrons_per_atom": 1.6, "centre_eV": -8.47, "lower_mark_eV": -10.4, "upper_mark_eV": -3.1}, "Ge 4p": {"electrons_per_atom": 3.3, "centre_eV": -2.64, "lower_mark_eV": -5.6, "upper_mark_eV": -0.5}}, "states_at_the_fermi_level_per_eV_per_atom": 0.42, "mean_states_per_eV_per_atom_in_ranges_from_the_fermi_level": {"−1.5 to 0 eV": 0.49, "−0.3 to 0 eV": 0.51, "0 to 0.3 eV": 0.35, "0 to 1.5 eV": 0.36}, "shares_at_the_fermi_level_percent": {"Ge 4p": 49, "Ca 3d": 27, "Pd 4d": 14, "Ge 4s": 3, "the rest": 6}, "states_at_the_fermi_level_per_eV_per_atom_of_its_element": {"Ca 3d": 0.33, "Pd 4d": 0.27, "Ge 4s": 0.031, "Ge 4p": 0.47}}, "structure": {"cell": {"a": 10.608, "b": 4.395, "c": 8.462, "beta": 106.27}, "sites": [["Ca", "2a", 0, 0, 0], ["Ca", "4i", 0.3743, 0, 0.3073], ["Pd", "4i", 0.3277, 0, 0.6615], ["Ge", "4i", 0.1, 0, 0.4208], ["Ge", "4i", 0.2809, 0, 0.9326]], "relaxed_in": "r²SCAN", "starting_structure": "a calculated one from the Alexandria database"}, "ground_state": {"method": "r²SCAN", "program": "our DFT code", "energy_above_hull_meV_per_atom": 48, "magnetic_order": "none"}, "notes_on_the_results": {"notes": ["Within 1.5 eV of the Fermi level the density of states, per eV and atom and averaged over about 0.1 eV, is highest (0.55) at −0.90 eV. Within 1.5 eV of the Fermi level it is lowest (0.29) at the upper end of that range."]}, "run_times": {"this_property": ["Our DFT code, r²SCAN single point with density of states, 2 runs (9 atoms, 405 k-points, 2,048-point k-mesh for the density of states): 42 to 45 s each on 16 vCPUs (AMD EPYC).", "Of these, the runs added for the analysis of the shells (methods run: r²SCAN) used 12 vCPU-minutes.", "Of these, the runs added for the analysis of the Fermi level (methods run: r²SCAN) used 11 vCPU-minutes.", "A calculation may also rest on runs that weren't added for it."]}}